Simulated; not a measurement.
{"formula": "CoFeSe4", "space_group": "P2/m", "property": "altermagnetism and spin splitting", "method": {"name": "r²SCAN+rVV10", "program": "dft", "known_error": "Its classing of a given order agreed with a second analysis for all 137 antiferromagnets in our tests, so it is as sure as the calculated order and structure."}, "notes": ["The remaining notes are on the crystal's structure and ground state.", "Without a U, r²SCAN+rVV10 can turn an insulating sulfide or selenide with moments into a metal, as r²SCAN did GaV₄S₈ in our tests, though most such metals had no gap in HSE06 either.", "r²SCAN+rVV10 can give a metal moments that are too large, or that the real one lacks, and can choose the wrong order."], "caution": "The crystal's structure or ground state is in some doubt; see the notes after the results.", "values": {"is_altermagnet": false, "largest_spin_moment_within_a_sphere_μB": 2.42}, "structure": {"cell": {"a": 5.214, "b": 3.51, "c": 6.085, "beta": 90.29}, "sites": [["Co", "1a", 0, 0, 0], ["Fe", "1f", 0, 0.5, 0.5], ["Se", "2m", 0.2462, 0, 0.3279], ["Se", "2n", 0.2431, 0.5, 0.8412]], "relaxed_in": "r²SCAN+rVV10", "starting_structure": "a calculated one from the Alexandria database"}, "ground_state": {"method": "r²SCAN+rVV10", "program": "dft", "energy_above_hull_meV_per_atom": 69, "magnetic_order": "antiferromagnetic"}, "notes_on_the_results": {"notes": ["In the calculated order, spins are opposed in all of the Fe–Fe pairs at 3.51 Å. The real crystal's pattern can be another.", "It isn't an altermagnet, since a translation takes one spin's atoms to the other's, which makes the two spins' bands the same at every k-point. None of the orders that were searched is one.", "The remaining notes are on the crystal's structure and ground state.", "In its magnetic order, a distortion shifts atoms by up to 0.02 Å, which is averaged out in the structure that is given."]}}